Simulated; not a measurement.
{"kind": "the pinning of a ferroelectric domain wall by a point defect", "material": "LiNbO₃", "phase": "the lithium niobate structure (R3c, on hexagonal axes), whose non-polar parent is R-3c", "condition": "on its own relaxed lattice", "wall": "180° wall on (11-20), the Y wall", "defect": "Nd in place of Li, with a charge of +2", "site": "at (0.25, 0.25, 0.25) of the non-polar parent's rhombohedral cell", "method": "Plane-wave PAW DFT at 0 K, with no applied field and no zero-point energy, in our DFT code, whose builds are named with the runs below. The main method is r²SCAN+rVV10, on whose forces the structures were relaxed. The periodic cell has 220 sites and two walls, and is 28 Å long. Its vectors are held at the clean cell's, midway through a step. The defect repeats every 8.9 Å along the wall, one to 82 Å², and every energy is for that area. A uniform background balances its charge, with no correction. Its images make a charged sheet, whose field can attract a wall that is more polarisable than a domain. One wall was put at 4 places, 2.6 Å apart. At each, the defect began on its own site, wherever the switching had carried that, and its diffusion wasn't searched. Deep in a domain the defect lies 9.0 Å or more from either wall. Each time DFT relaxed it, the learned potential PET-MAD then relaxed 11 shaken copies, and DFT tried the lowest other forms that it found, and those from the wall's other places, if any. Switching carries the defect along, and a wall that leaves it behind wasn't calculated. A wall's stated distance leaves out any slide or lean of under a fifth of a step. At its lowest place, the host's moves and any empty site count from a clean cell whose wall lies only about there, which can shift them by 0.1 Å or more. A climbing elastic band joins each place to the next. It began on the clean wall's path, and on another too where PET-MAD found a lower one from other orders of the moving rows. The values in r²SCAN, PBEsol, LDA and HSE06 are single points on the main method's structures, stretched to each one's own lattice, which tend to agree better than separate relaxations would. A step has separate humps for Li's and Nb's crossings, and the LDA's higher one can differ from the main method's, so no barrier is given in the LDA, and its energies at the bands' tops may lie under its own tops. Our DFT code's energies are on a shifted 2×2×1 k-mesh, at a cutoff of 540 eV (510 in HSE06). Its search for lower electronic states was on for each of those points, which were closed shells, without spin. Nd's 4f shell is held in the core, as in a 3+ ion.", "numerical_checks": "For 55 cases in AlN, GaN and ZnO, a cell of 1.5 or 2 times the area, with longer columns, changed 54 bindings by 0.012 eV on average (7% of their mean size, and 0.15 eV at most, though some under 0.04 eV rose by half or more), and one by 0.22 eV, or 46% (GaN's N vacancy with a charge of +3, which took another form in the wider cell). But the barrier through the defect, less the clean wall's, fell in 46 of the 47 that have one, on average by about 100% of its mean size, and in nine enough to change its sign. For three defects in PbTiO₃, at 2.25 times the area, those two changes were 27% and 87%. For six at HfO₂'s Pbca wall, at twice the area, they were 7% and 104%, and for a charged vacancy the second changed sign. At another of HfO₂'s (010) walls three bindings fell by 8 to 38%, most for a charged vacancy that had held the wall partway through a step. So barriers, and such bindings, hold only for the cell that is named. Other walls of fluorites, and the niobates, hadn't been compared so. In 16 cases VASP's bindings on the same structures differed by 4% on average. Three times as many shaken copies changed none of 15 defects in AlN, HfO₂ and PbTiO₃ by over 1 meV, but shakes can miss a lower form altogether. Only fluorites can have had such starts, and the method says if they did. ", "series": ["The 180° wall on (11-20), the Y wall, in LiNbO₃, on its own relaxed lattice, with a defect at (0.25, 0.25, 0.25) of the non-polar parent's rhombohedral cell, in a supercell of 220 sites, changing the defect"], "lab_check": "No measured barrier or binding energy was found, nor any directly measured wall energy, so those are unchecked. The main method met all three marks on walls' structure, which were set beforehand. Across LiNbO₃'s Y wall Nb's shift changes by 55.5 pm, against an imaged 55 (1% more), and goes from −90% to +90% in 4.8 Å, against 2.6 to 5.2 (arXiv:1807.06525). The Y wall is 11% lower than the X wall, and is the one that real domains favour (as quoted in arXiv:1611.02059).", "frame": "The wall lies in the xy plane, with the domain A above it and B below, and a step moves it upwards, so that B grows. From the non-polar parent, A's cations are shifted against its anions towards +x, and B's towards −x, and at a 90° wall both towards +z as well. A row is a line of atoms along x.", "meanings": "The binding energy is how far the lowest of the wall's places lies below the defect deep in the domain that it prefers. It's about zero or negative for a defect that repels the wall. The highest climb is the largest rise from any place to a later one as the wall passes, where steps beyond those calculated are taken to have the clean barrier.", "binding_energy_eV": {"r²SCAN+rVV10": 0.094, "r²SCAN": 0.067, "PBEsol": 0.063, "LDA": 0.119, "HSE06": 0.058}, "energy_deep_in_B_less_that_deep_in_A_eV": {"r²SCAN+rVV10": 0.0, "r²SCAN": 0.0, "PBEsol": 0.001, "LDA": 0.002, "HSE06": 0.0}, "clean_wall's_barrier_eV": {"r²SCAN+rVV10": 0.212, "r²SCAN": 0.214, "PBEsol": 0.172}, "barrier_of_the_step_through_the_defect_upwards_and_downwards_eV": {"r²SCAN+rVV10": [0.062, 0.023], "r²SCAN": [0.052, 0.022], "PBEsol": [0.049, 0.017], "HSE06": [0.035, 0.015]}, "highest_climb_to_pass_the_defect_upwards_and_downwards_eV": {"r²SCAN+rVV10": [0.307, 0.307], "r²SCAN": [0.281, 0.28], "PBEsol": [0.236, 0.235], "HSE06": [0.277, 0.277]}, "as_the_wall_passes": {"states": ["defect deep in A", "wall 3.9 Å below the defect", "top of band 1", "wall 1.3 Å below the defect", "top of band 2", "wall 1.3 Å above the defect", "top of band 3", "wall 3.8 Å above the defect", "defect deep in B"], "energies_eV": {"r²SCAN+rVV10": [0.0, -0.023, 0.036, -0.094, -0.033, -0.056, 0.098, -0.07, 0.0], "r²SCAN": [0.0, -0.01, 0.055, -0.067, -0.015, -0.037, 0.109, -0.062, 0.0], "PBEsol": [0.0, -0.011, 0.048, -0.063, -0.014, -0.031, 0.099, -0.052, 0.001], "LDA": [0.0, -0.032, 0.005, -0.119, -0.05, -0.057, 0.085, -0.063, 0.002], "HSE06": [0.0, 0.003, 0.064, -0.048, -0.013, -0.028, 0.108, -0.058, 0.0]}}, "in_r²SCAN+rVV10": {"clean_wall_energy_mJ_per_m2": 174, "single_domain": {"lattice_Å": {"a": 5.117, "c": 13.838}, "change_of_polarisation_as_the_wall_passes_by_Berry_phases_µC_per_cm2": 165.4}, "deep_in_A": {"Nd in place of Li": {"distances_to_the_nearest_counter_ions_Å": [2.22, 2.22, 2.23, 2.52, 2.53, 2.53], "Bader_charge": 2.16}, "furthest_move_of_a_host_atom": "O, by 0.34 Å"}, "deep_in_B": {"Nd in place of Li": {"distances_to_the_nearest_counter_ions_Å": [2.22, 2.22, 2.23, 2.51, 2.53, 2.53], "Bader_charge": 2.17}, "furthest_move_of_a_host_atom": "O, by 0.34 Å"}, "at_the_lowest_of_the_wall's_places": {"Nd in place of Li": {"distances_to_the_nearest_counter_ions_Å": [2.22, 2.22, 2.23, 2.56, 2.58, 2.66], "Bader_charge": 2.17}, "furthest_move_of_a_host_atom": "O, by 0.33 Å"}}, "from_the_last_filled_level_to_the_first_empty_one_on_the_k-mesh_deep_in_A_deep_in_B_and_at_the_lowest_place_eV": {"r²SCAN+rVV10": [3.64, 3.65, 3.35], "HSE06": [4.64, 4.64, 4.32], "with_the_walls_and_no_defect": {"r²SCAN+rVV10": 3.61, "HSE06": 4.6}}, "structure_in_r²SCAN+rVV10": {"about": "The atoms within 3.9 Å of the defect at the lowest of the wall's places, in Å from it.", "atoms": ["Nd 0.000 0.000 0.000", "O -0.236 1.856 1.200", "O -0.153 -1.929 1.094", "O 0.100 -0.050 -2.231", "O 2.033 0.221 1.541", "O 2.068 -1.425 -0.597", "O -2.151 -1.233 -0.958", "O 2.170 1.252 -0.961", "O -2.279 1.440 -0.629", "O -2.297 -0.227 1.552", "O -0.071 2.699 -1.575", "O -0.031 -2.741 -1.580", "O -0.143 0.016 3.211", "Nb 1.062 1.582 -2.669", "Nb -1.130 -1.510 2.743", "Nb 1.241 1.588 2.665", "Nb 1.260 -3.095 -0.037", "Nb -1.259 3.102 0.023", "Li -1.742 -2.880 0.073", "Nb -1.281 -1.567 -2.717", "Li 1.677 -1.426 -2.645", "Nb -3.458 -0.009 -0.037", "Li -1.809 1.514 2.553", "Nb 3.479 0.001 -0.008"]}, "run_times": ["r²SCAN+rVV10 relaxation of the unit cell in our DFT code, with starts or steps proposed by the learned potential PET-MAD, and its Berry phases (10 atoms): 77 s on 8 vCPUs (AMD EPYC).", "r²SCAN+rVV10 relaxations and elastic bands of a clean wall in our DFT code, with starts or steps proposed by the learned potential PET-MAD (110 atoms): 1,343 s on 8 vCPUs (AMD EPYC).", "r²SCAN+rVV10 single points in our DFT code, with a search for lower electronic states, 3 runs (110 to 220 atoms): 279 to 1,772 s each on 16 vCPUs (AMD EPYC, Intel Xeon).", "r²SCAN+rVV10 relaxations and elastic bands of the clean wall in the defect's cell, in our DFT code, with starts or steps proposed by the learned potential PET-MAD (220 atoms): 1,283 s on 32 vCPUs (AMD EPYC).", "r²SCAN+rVV10 relaxations of the defect with the wall at one place, in our DFT code, with starts or steps proposed by the learned potential PET-MAD, 6 runs (220 atoms): 204 to 696 s each on 16 vCPUs (AMD EPYC, Intel Xeon).", "r²SCAN+rVV10 relaxations in our DFT code, where the defect's forms at the wall's places differed, from each other's: 8 s on 16 vCPUs (AMD EPYC).", "r²SCAN+rVV10 elastic bands of one step of the wall, in our DFT code, with starts or steps proposed by the learned potential PET-MAD, 3 runs (220 atoms): 1,746 to 4,484 s each on 16 vCPUs (AMD EPYC, Intel Xeon).", "r²SCAN relaxation of the unit cell in our DFT code, with starts or steps proposed by the learned potential PET-MAD, and its Berry phases (10 atoms): 94 s on 8 vCPUs (AMD EPYC).", "r²SCAN single points in our DFT code, with a search for lower electronic states, 2 runs (220 atoms): 487 to 1,862 s each on 16 vCPUs (AMD EPYC, Intel Xeon).", "PBEsol relaxation of the unit cell in our DFT code, with starts or steps proposed by the learned potential PET-MAD, and its Berry phases (10 atoms): 50 s on 8 vCPUs (AMD EPYC).", "PBEsol single points in our DFT code, with a search for lower electronic states, 2 runs (220 atoms): 149 to 820 s each on 16 vCPUs (AMD EPYC).", "LDA relaxation of the unit cell in our DFT code, with starts or steps proposed by the learned potential PET-MAD, and its Berry phases (10 atoms): 43 s on 8 vCPUs (AMD EPYC).", "LDA single points in our DFT code, with a search for lower electronic states, 2 runs (220 atoms): 140 to 791 s each on 16 vCPUs (AMD EPYC).", "HSE06 relaxation of the unit cell in our DFT code, with starts or steps proposed by the learned potential PET-MAD (10 atoms): 138 s on 8 vCPUs (AMD EPYC).", "HSE06 single points in our DFT code, with a search for lower electronic states (220 atoms): 99 s on one H200.", "HSE06 single points in our DFT code, with a search for lower electronic states (220 atoms): 169 s on one H100."]}